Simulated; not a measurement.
{"formula": "NdTeO3Br", "space_group": "P4/nmm", "property": "electronic permittivity and Born charges", "method": {"name": "HSE06 perturbation theory, with the ions held, on the structure from r²SCAN+rVV10", "program": "our DFT code", "known_error": "In our tests of HSE06 on 19 crystals without moments, the electronic permittivity was typically 2% from the measured one, and at worst 35% too low, but no tested crystal had 4f in the core."}, "notes": ["The values leave out spin–orbit coupling.", "The remaining notes are on the crystal's structure and ground state.", "Nd is calculated as trivalent, with its 4f electrons held in the core, so their moment and levels are left out. Its PAW file is pslibrary's, regenerated with an added f projector that was set by agreement with VASP.", "The ground state's values with spin–orbit coupling are our DFT code's without it, plus the changes that VASP finds in r²SCAN, since our DFT code can't add it with our PAW files that hold 4f electrons in the core."], "caution": "Some of these results are doubtful; see the notes after them.", "values": {"electronic_permittivity": null, "refractive_index": null, "principal_refractive_indices": null, "birefringence": null, "reflectance_below_the_gap": null, "electronic_polarisability_Å3_per_formula_unit": null, "electronic_permittivity_tensor": null, "born_charges_e": null}, "structure": {"origin_choice": 2, "cell": {"a": 3.881, "c": 26.481}, "sites": [["Nd", "2c", 0.25, 0.25, 0.0471], ["Nd", "2c", 0.25, 0.25, 0.709], ["Te", "2c", 0.25, 0.25, 0.2056], ["Te", "2c", 0.25, 0.25, 0.3867], ["Br", "2c", 0.25, 0.25, 0.5488], ["Br", "2c", 0.25, 0.25, 0.8916], ["O", "2a", 0.75, 0.25, 0], ["O", "2c", 0.25, 0.25, 0.2803], ["O", "4f", 0.75, 0.25, 0.2239], ["O", "4f", 0.75, 0.25, 0.3518]], "relaxed_in": "r²SCAN+rVV10", "starting_structure": "a calculated one from the Materials Project"}, "ground_state": {"method": "r²SCAN+rVV10", "program": "our DFT code", "energy_above_hull_meV_per_atom": 102, "magnetic_order_without_4f_moments": "none"}, "notes_on_the_results": {"notes": ["The numbers that follow are only as calculated, and are too unsure to count as results. The response to a field didn't converge with the k-points of our usual mesh, and no finer one was run.", "Electronic permittivity ε∞, with the ions held: 6.73 in the plane of a and b and 4.80 along c, with a mean of 6.09. Well below the gap and above the vibrations, the mean gives a refractive index of 2.467, and the birefringence is 0.402, with the lower index for a field along c.", "Born charges in e, as means over directions, with their range over an element's sites: Nd +4.10 to +4.19, Te +5.21 to +7.03, Br −1.98 to −1.36, O −3.08 to −2.60.", "Where the gap without exact exchange is narrow or closed, as it is here, HSE06's electronic permittivity can be far off.", "The structure's stability wasn't tested in HSE06. In r²SCAN+rVV10 a vibration at Γ is imaginary, at 147i cm⁻¹.", "The remaining notes are on the crystal's structure and ground state.", "Another structure of this formula, one built by analogy with a form of HoTeClO₃, in space group Pnma, lies 85 meV per atom below the crystal.", "At its size, the gap in r²SCAN+rVV10 is typically 20 to 40% too narrow, by our tests, and can be under half the real one."]}, "run_times": {"this_property": ["Our DFT code, HSE06 single point (24 atoms, 32 k-points): 3.9 min on 16 vCPUs (Intel Xeon).", "Our DFT code, HSE06 DFPT permittivity and Born charges with their ground state (24 atoms, 32 k-points): 16 min on 32 vCPUs (Intel Xeon).", "Our DFT code, r²SCAN DFPT permittivity and Born charges with their ground state, 2 runs (24 atoms): 1.7 min (32 k-points) and 7.1 min (64 k-points, 1,296-point k-mesh for the field's response in a reduced basis) on 16 vCPUs.", "Together these used 12 vCPU-hours."]}}